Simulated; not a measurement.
{"formula": "Cu2BeGeTe4", "space_group": "I-4", "property": "surface energy and band edges", "of": {"face": "(1 0 1)", "terminations": ["half a plane of Cu, with Te at 0.63 Å beneath it as cut", "half a plane of Cu, with Te at 0.55 Å beneath it as cut"]}, "method": {"name": "r²SCAN+rVV10 on a slab", "program": "dft"}, "notes": ["The cut leaves half of one plane on each side, and a face that ends in a whole plane can have very different values.", "The cut breaks 7.8 Cu–Te (2.55 Å) and 2.6 Be–Te (2.44 Å) bonds per nm², for the two new faces together.", "The slab's two sides differ, so its energy and stress are their means, and any pair of numbers is in the order of the terminations.", "The slab is bare and stoichiometric. A learned potential (PET-OMat) chose its cut.", "The values leave out spin–orbit coupling.", "The remaining notes are on the crystal's structure and ground state.", "r²SCAN+rVV10 puts Cu's and Ag's filled d levels too high, so such a compound's gap is typically 0.6 to 1.1 eV too narrow, and can close.", "With spin–orbit coupling a gap in r²SCAN+rVV10 is usually too narrow, so it needn't be nearer the real one than the gap without."], "caution": "Some of these results are doubtful; see the notes after them.", "structure": {"cell": {"a": 5.898, "c": 11.605}, "sites": [["Cu", "2a", 0, 0, 0], ["Cu", "2c", 0, 0.5, 0.25], ["Be", "2b", 0, 0, 0.5], ["Ge", "2d", 0, 0.5, 0.75], ["Te", "8g", 0.2371, 0.2484, 0.3821]], "relaxed_in": "r²SCAN+rVV10", "starting_structure": "a calculated one, made by putting other elements into a structure from the Materials Project or the Crystallography Open Database and relaxing it with the learned potential PET-OMat", "slab": {"atoms": 64, "thickness_A": 21.0, "surface_cell": {"a": 5.9, "b": 13.02, "gamma": 90.0}}}, "values": {"mean_surface_energy_J_per_m2": null, "ionisation_energy_eV": null, "electron_affinity_eV": null}, "ground_state": {"method": "r²SCAN+rVV10", "program": "dft", "energy_above_hull_meV_per_atom": 10, "magnetic_order": "none"}, "notes_on_the_results": {"notes": ["As cut, the slab seems to have an electric field inside, from a polar cut or from charge that passes between its sides, and it wasn't relaxed. Another termination of this face needn't have one. Such a field tilts a slab's levels, and makes its energy depend on its thickness. So its figures are unreliable, and none is given as a value."], "on_the_method": {"known_error": "None applies, since it gives no value."}}, "run_times": {"this_property": ["The learned potential PET-OMat, first guess at the structure, which DFT may not use (8 atoms): 9 s on 4 vCPUs (AMD EPYC).", "The learned potential PET-OMat, screening and relaxations of candidate slabs, 5 runs (at most 128 atoms): from 25 s (1 face) to 5.2 min (14 faces) on 16 vCPUs, summing to 9.0 min.", "r²SCAN+rVV10 single point, 39 runs: from 20 s (16 atoms, 90 k-points) to 6.0 min (64 atoms, 50 k-points, cell with vacuum) on 16 vCPUs (AMD EPYC), summing to 78 min.", "r²SCAN+rVV10 single point, 5 runs (8 atoms): from 18 s (144 k-points) to 29 s (160 k-points) on 4 vCPUs (AMD EPYC), summing to 1.9 min.", "r²SCAN+rVV10 relaxation in a fixed cell, 11 runs (cell with vacuum): from 58 s (24 atoms, 16 k-points, 6 steps) to 5.0 min (64 atoms, 28 k-points, 5 steps) on 16 vCPUs (AMD EPYC), summing to 28 min.", "HSE06 single point with band energies (8 atoms, 75 k-points, bands at 2 k-points): 24 s on 16 vCPUs (AMD EPYC).", "HSE06 single point, 3 runs: from 30 s (8 atoms, 75 k-points) to 35 min (32 atoms, 8 k-points, cell with vacuum) on 16 vCPUs (AMD EPYC), summing to 46 min.", "HSE06 single point, 2 runs (48 atoms, cell with vacuum): 37 min (6 k-points) and 59 min (8 k-points) on 32 vCPUs (AMD EPYC).", "r²SCAN+rVV10 single point with band energies, 2 runs (8 atoms, bands at 1 k-point): 9 s (75 k-points) and 12 s (5×5×5 k-mesh) on 4 vCPUs (AMD EPYC).", "r²SCAN+rVV10 single point with band energies (64 atoms, 15 k-points, bands at 22 k-points, cell with vacuum): 4.1 min on 16 vCPUs (AMD EPYC).", "Together these used 95 vCPU-hours.", "These runs were for 9 cuts of its faces together."]}}